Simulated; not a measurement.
{"formula": "C16H10Cl4O6Zn", "space_group": "P-1", "property": "point defect", "of": {"defect": "O vacancy", "site": ["O", "2i", 0.1734, 0.5353, 0.5678]}, "method": {"name": "r²SCAN+rVV10 supercell at one k-point, searched from several starting structures in PBEsol, corrected for its size, and set against HSE06's band edges", "program": "VASP 6.6.1, with our DFT code for the band edges and the permittivity, and pydefect 0.10.1 for the correction", "known_error": "Seven anion vacancies' levels were 0.6 eV from measured ones on average; formation energies were 0.5 eV off for Schottky and Frenkel pairs, nearly all in halides, and a like calculation of neutral oxygen vacancies was 0.8 eV off."}, "notes": ["The remaining notes are on the crystal's structure and ground state.", "The gap in r²SCAN+rVV10 is typically 20 to 30% too narrow, by our tests."], "caution": "Some of these results are doubtful; see the notes after them.", "values": {"host_band_gap_eV": 4.28, "stable_charges": [0], "transition_levels": [], "formation_energy_with_fermi_level_at_valence_band_top_eV": {"0": -0.32}, "formation_energy_with_fermi_level_in_mid_gap_eV": -0.32, "growth_for_these_energies": {"chemical_potentials_from_elements_at_0_K_eV": {"O": -2.08}, "in_equilibrium_with": ["the phases into which the crystal would decompose, in its place", "elemental C", "solid CO₂ from the Materials Project", "solid (H₃O)Cl from the Materials Project", "solid (H₃O)Cl·2H₂O from the Materials Project"]}}, "structure": {"cell": {"a": 4.666, "b": 10.249, "c": 18.537, "alpha": 80.19, "beta": 90.49, "gamma": 83.2}, "sites": [["Zn", "2i", 0.1704, 0.0373, 0.4127], ["H", "2i", 0.1682, 0.6113, 0.9017], ["H", "2i", 0.1877, 0.6021, 0.4598], ["H", "2i", 0.2365, 0.3355, 0.2662], ["H", "2i", 0.3412, 0.063, 0.0252], ["H", "2i", 0.3099, 0.3247, 0.8016], ["H", "2i", 0.39, 0.7678, 0.8109], ["H", "2i", 0.3754, 0.0814, 0.2372], ["H", "2i", 0.425, 0.9129, 0.2777], ["H", "2i", 0.4993, 0.6251, 0.5091], ["H", "2i", 0.4541, 0.3063, 0.3895], ["C", "2i", 0.0532, 0.0107, 0.112], ["C", "2i", 0.1039, 0.7172, 0.8974], ["C", "2i", 0.1007, 0.2354, 0.0567], ["C", "2i", 0.1392, 0.7733, 0.5099], ["C", "2i", 0.1555, 0.9438, 0.8411], ["C", "2i", 0.1811, 0.0994, 0.0611], ["C", "2i", 0.2299, 0.8069, 0.8461], ["C", "2i", 0.2426, 0.4218, 0.6897], ["C", "2i", 0.2638, 0.6295, 0.5104], ["C", "2i", 0.3016, 0.5265, 0.635], ["C", "2i", 0.3, 0.97, 0.6756], ["C", "2i", 0.3593, 0.4063, 0.7601], ["C", "2i", 0.3881, 0.4017, 0.2784], ["C", "2i", 0.4596, 0.0014, 0.7411], ["C", "2i", 0.4562, 0.5042, 0.2248], ["C", "2i", 0.489, 0.6138, 0.6517], ["O", "2i", 0.0304, 0.9717, 0.6787], ["O", "2i", 0.0623, 0.2019, 0.4479], ["O", "2i", 0.1734, 0.5353, 0.5678], ["O", "2i", 0.2517, 0.8564, 0.4645], ["O", "2i", 0.2729, 0.0394, 0.795], ["O", "2i", 0.435, 0.9455, 0.6197], ["Cl", "2i", 0.0276, 0.3059, 0.669], ["Cl", "2i", 0.1517, 0.8416, 0.1178], ["Cl", "2i", 0.2622, 0.3445, 0.9925], ["Cl", "2i", 0.3036, 0.5222, 0.1378]], "relaxed_in": "r²SCAN+rVV10", "starting_structure": "a measured one from the Crystallography Open Database"}, "ground_state": {"method": "r²SCAN+rVV10", "program": "our DFT code", "energy_above_hull_meV_per_atom": 284, "magnetic_order": "none"}, "notes_on_the_results": {"notes": ["Its formation energy is below zero at every Fermi level, so either the crystal takes up this defect in bulk, or a competing phase that would limit it isn't listed.", "Charges from +2 to −2 were calculated, in a supercell of 148 atoms whose images lie 9.3 Å apart. There, at one mean-value k-point, away from Γ, VASP relaxed 15 defect structures with PBEsol, and then, with r²SCAN+rVV10, the best at each charge that the defect held. A relaxation stops, often at its first step in the second functional, once it is predicted to gain under 4 meV more in the first or 8 meV in the second, and that gain is counted. One that runs out of steps may have up to 50 meV left. The size correction (after Kumagai and Oba) uses a static permittivity of 3.1 to 3.9 by axis. Of three sites it is on the one that is lowest at a charge of 0, by 2.24 and 2.37 eV in PBEsol. Its other charges were started only there, and on another site its levels may differ. Of the six sites that O has, only three were calculated.", "Aligned by the mean electrostatic potential, HSE06's valence-band top lies 0.43 eV below r²SCAN+rVV10's, and its conduction-band bottom 0.44 eV above r²SCAN+rVV10's, whose gap is 3.42 eV with the supercell's settings. Unless it is said below, a deep level stays put while those edges move, so its depth changes by that edge's shift.", "The defect is neutral at every Fermi level, with no level in the gap.", "At a charge of 0, one H atom nearby moves 1.4 Å towards the site, and then has 1 C at 1.09 Å, and two C have formed a bond of 1.51 Å.", "By these energies the crystal can't form from Cl₂, H₂ and O₂ at 1000 K and 1 bar (−1.20 eV for Cl, −0.71 eV for H and −1.10 eV for O), so, of the growths that its competing phases allow, the one that needs the least of those gases is taken, whether or not it is the best. These energies put the crystal 284 meV per atom above its competing phases of other formulas, so it is taken as level with them, which narrows the chemical potentials' range or fixes them.", "No growth is in equilibrium with so unstable a crystal. Its own atoms' chemical potentials are on average 0.28 eV higher than those that are used, and one element's may be many times that, which would shift the formation energies, but not the levels.", "Only the nearest neighbours are listed, so longer bonds may be left out. HSE06 often makes so wide a gap too narrow, by a few tenths of an eV or, in the widest, by over 2 eV, so levels may lie further from one edge or both than is given, and one just inside the true gap may be missed. The edges' error also passes into the formation energies of charged states, and of those with a shallow or localised carrier.", "The remaining notes are on the crystal's structure and ground state.", "Its volume ends 5% smaller than in the measured structure from which it began. The calculation leaves out thermal and zero-point expansion."]}, "run_times": {"this_property": ["Our DFT code, r²SCAN single point, 2 runs (74 atoms): 9 s (12 k-points) and 27 s (48 k-points) on 16 vCPUs (AMD EPYC).", "Our DFT code, r²SCAN single point with band energies, 3 runs (74 atoms): from 15 s (30 k-points, bands at 4 k-points) to 23 s (12 k-points, bands at 22 k-points) on 16 vCPUs (AMD EPYC), summing to 61 s.", "Our DFT code, HSE06 single point with band energies (74 atoms, 8 k-points, bands at 2 k-points): 6.5 min on 32 vCPUs (Intel Xeon).", "Our DFT code, r²SCAN DFPT Γ-point phonons, permittivity and Born charges with their ground state (74 atoms, 12 k-points, further k-points of its own for the field's response): 3.3 min on 16 vCPUs (AMD EPYC).", "pydefect, finite-size charge corrections, 10 runs: 2 to 3 s each on 4 vCPUs (Intel Xeon), summing to 22 s.", "Its runs, timed or not, include those on the perfect crystal, and any on an element, but not those behind its hull of competing phases."]}}